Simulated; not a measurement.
{"material": "amorphous SiO₂/largely crystalline HfO₂ with an oxide layer of 75% W and 25% Pb", "family": "dipole layers between amorphous silica and largely crystalline hafnia", "design": {"dopant": "Pb", "codopant": "W", "share": 75}, "added_cations_1e14_per_cm2": {"Pb": 1.81, "W": 5.44}, "method": "Learned potentials made this structure. NEP89 quenched the two films, and PET-MAD relaxed them, and then, with every mass set to 25 u, melted the middle of the stack at 5000 K, held it at 3200 K for 4.5 ps, cooled it to 1400 K in 9 ps and then to 100 K, and relaxed it. r²SCAN at 500 eV (PAW, Γ point, dipole correction) then relaxed it for up to 12 steps, towards 0.12 eV/Å. Atoms tagged 0 stayed where the potentials put them, and those tagged 2 moved as one body. The undoped stacks' and crystalline oxides' values were calculated beforehand in the DFT code, with the same PAW files. A threshold shift is the vacuum step of a blank, which is the same stack with a layer of HfO₂, less this stack's.", "check_against_measurements": "This method missed its check: for six elements, differences between mean shifts were 0.32 V off, where 0.25 was allowed and predicting no change gives 0.44. That supports a large change's direction, and not its size. The other quantities are unchecked. No measured shift was compared for Pb. No measured shift was compared for W.", "limits": "There is no silicon channel, gate metal or fixed charge, and the layer was put at the interface by hand. The potentials have no explicit long-range electrostatics. PET-MAD's energies favour large dipoles more than r²SCAN's do, so it probably exaggerates differences between layers. The slab's free faces can set its gap. The melt's height is fixed by an assumed volume for each oxide, which the added thickness mostly repeats.", "note": "This is one small glass. Its step scatters from glass to glass by 0.6 to 1.2 V, depending on the layer, so only the mean of many is a prediction. A state's shares are as the DFT code divides it among the atoms, and another division would give other shares.", "zero_of_the_shifts": "The blank only adds HfO₂ to HfO₂, which should shift nothing, yet its vacuum step lies 0.26 ± 0.05 V from that of the stack with no layer, for an unknown cause. So the zero of these shifts is unsure by about that much, and those from the blank were mostly more negative than the measured ones.", "threshold_shift_of_all_cells_V": {"mean": -0.523, "standard_error": 0.065, "cells": 128, "mean_from_the_stack_with_no_layer": -0.258}, "r2SCAN": {"vacuum_step_hafnia_less_silica_eV": -1.174, "slab_gap_eV": 3.032, "highest_filled_state_shares": {"Si": 0.0, "O": 0.95, "Hf": 0.05, "W": 0.0, "Pb": 0.0}, "lowest_empty_state_shares": {"Si": 0.03, "O": 0.39, "Hf": 0.0, "W": 0.58, "Pb": 0.0}, "threshold_shift_V": -0.968, "largest_force_left_eV_per_angstrom": 0.097, "dopants": {"Pb": {"effective_coordination_number": 2.98, "oxygen_bond_angstrom": 2.287, "share_of_its_oxygens_on_Si": 0.17, "share_of_its_oxygens_on_Hf": 0.33}, "W": {"effective_coordination_number": 4.43, "oxygen_bond_angstrom": 1.822, "share_of_its_oxygens_on_Si": 0.38, "share_of_its_oxygens_on_Hf": 0.23}}, "Si_O_Si_bridges": 42, "oxygens_on_one_Si": 12, "O_O_bonds": 0}, "structure_from_the_learned_potentials": {"cell_angstrom": [10.5, 10.5, 31.0], "elements": "Si Si O O O Si O Si Si O O Si O O Si O O O O O O Si O O Si Si Si Si O O O Si O O O O Si O Si O O O O O Si O O O Si O O Si O Si O O Si O O O Si O Si O O O O O Si O Si O Hf O Hf O O O O O O O O O Hf Hf Hf Hf O O O O O O O Hf Hf Hf O O O O O Hf Hf O O O O Hf O Hf O O O Hf O Hf Hf O Hf O O Hf O O O O Hf Hf Hf O Hf O O O O O Hf O Hf O O O O O W W O O Pb O O W O O O O O O W O O O W O O O O O Pb W", "tags": "1101001110111000010010110100001001100010000000110111110001011111001110111111111111212121212221121122212222212222121221221212122121211121211112221111111111111111111111111111", "positions_angstrom": [[9.598, 5.515, 12.74], [5.813, 7.578, 9.767], [6.332, 1.3, 5.431], [5.671, 3.301, 13.913], [5.314, 8.679, 8.638], [4.929, 1.329, 6.284], [6.555, 4.194, 11.487], [8.019, 3.948, 10.808], [2.428, 10.109, 13.314], [9.841, 3.925, 7.158], [9.762, 0.642, 12.812], [0.04, 10.168, 11.755], [2.877, 1.946, 10.136], [1.359, 10.039, 5.677], [8.41, 9.022, 7.625], [3.289, 8.158, 5.858], [5.456, 6.79, 6.654], [8.95, 5.158, 11.306], [3.045, 9.826, 7.87], [9.927, 9.384, 7.196], [4.562, 6.67, 10.258], [8.284, 3.799, 7.619], [3.204, 0.727, 12.454], [8.854, 6.651, 13.52], [10.483, 0.13, 6.322], [0.475, 3.906, 14.607], [7.74, 1.018, 6.205], [6.879, 6.454, 7.348], [4.402, 2.863, 6.364], [0.426, 1.409, 7.193], [1.94, 4.025, 13.891], [3.821, 6.833, 6.637], [3.861, 0.31, 5.594], [7.641, 1.76, 13.713], [0.534, 2.655, 19.945], [8.003, 7.577, 7.02], [0.567, 2.962, 7.584], [3.082, 6.84, 8.115], [1.287, 2.189, 10.403], [7.867, 2.301, 7.192], [8.279, 9.181, 9.217], [9.19, 0.723, 5.451], [6.716, 6.516, 8.968], [3.444, 5.372, 6.01], [4.472, 10.071, 8.644], [1.948, 3.514, 7.01], [7.532, 0.124, 11.525], [4.376, 10.38, 10.22], [2.856, 9.693, 6.24], [0.468, 9.105, 15.873], [8.554, 2.508, 11.331], [3.509, 5.832, 9.318], [6.704, 8.222, 10.979], [8.334, 1.289, 12.356], [8.104, 3.951, 9.211], [0.556, 2.949, 9.202], [3.469, 4.04, 6.96], [0.462, 5.094, 15.658], [7.447, 10.14, 6.987], [9.385, 4.007, 17.868], [6.775, 2.51, 14.842], [3.783, 0.362, 17.022], [5.393, 3.42, 12.298], [0.679, 5.869, 12.393], [3.98, 4.497, 8.465], [5.157, 0.792, 7.818], [3.95, 4.103, 12.091], [0.579, 0.731, 10.636], [3.933, 1.16, 11.089], [7.414, 4.981, 6.924], [7.977, 9.238, 10.789], [9.491, 8.994, 11.356], [7.506, 6.44, 21.369], [0.654, 0.612, 17.394], [7.662, 1.503, 21.397], [3.455, 6.687, 15.78], [5.776, 5.449, 21.329], [3.453, 8.94, 13.682], [5.793, 4.177, 17.916], [2.369, 0.247, 21.714], [0.343, 2.49, 15.362], [7.913, 2.518, 19.744], [2.341, 9.614, 25.561], [2.318, 7.926, 21.909], [2.339, 2.93, 24.035], [2.144, 3.854, 20.093], [5.838, 8.179, 24.041], [9.242, 9.24, 20.373], [4.089, 6.775, 23.555], [5.814, 2.269, 21.863], [9.34, 9.61, 25.566], [7.589, 9.297, 23.748], [2.338, 1.554, 25.508], [9.351, 7.902, 21.919], [9.353, 2.742, 21.911], [4.091, 0.264, 25.132], [2.405, 9.232, 20.334], [9.309, 3.871, 20.132], [2.339, 6.804, 25.51], [0.589, 9.297, 23.745], [0.592, 6.776, 23.554], [9.339, 0.23, 21.747], [0.589, 4.047, 23.742], [5.839, 2.931, 24.035], [7.59, 0.263, 25.134], [2.337, 4.362, 25.562], [7.588, 6.777, 23.554], [2.472, 5.453, 21.272], [4.088, 1.526, 23.551], [7.59, 5.514, 25.134], [0.592, 1.525, 23.55], [9.34, 2.93, 24.035], [5.836, 8.005, 21.89], [5.841, 4.358, 25.564], [4.357, 10.331, 20.291], [4.089, 5.514, 25.136], [7.591, 1.526, 23.551], [0.526, 5.158, 17.594], [0.59, 5.513, 25.133], [9.34, 6.801, 25.508], [0.58, 1.258, 21.452], [4.09, 4.048, 23.747], [0.534, 7.925, 19.97], [9.34, 8.18, 24.039], [5.776, 6.773, 14.114], [4.093, 9.3, 23.744], [9.339, 1.55, 25.504], [9.252, 5.39, 21.553], [2.34, 8.18, 24.038], [4.0, 1.525, 21.349], [0.59, 0.264, 25.131], [6.029, 1.287, 15.7], [4.177, 6.565, 21.49], [9.047, 0.354, 15.568], [5.839, 9.608, 25.569], [0.466, 5.212, 19.731], [9.34, 4.36, 25.562], [2.335, 2.756, 21.883], [5.848, 8.943, 19.985], [0.601, 10.309, 20.044], [0.538, 6.563, 21.383], [5.84, 1.548, 25.502], [7.59, 4.048, 23.745], [5.837, 6.799, 25.51], [3.18, 6.3, 13.06], [7.559, 6.077, 16.749], [0.237, 0.653, 15.691], [5.327, 10.283, 16.538], [2.369, 5.423, 10.384], [7.601, 7.81, 19.92], [3.916, 3.033, 17.301], [0.276, 7.089, 17.479], [5.165, 8.907, 15.458], [0.503, 8.866, 17.668], [1.762, 0.38, 14.549], [1.28, 9.41, 12.417], [7.474, 3.414, 15.969], [5.245, 1.984, 11.541], [3.696, 2.63, 19.635], [2.195, 9.064, 18.263], [4.091, 7.286, 14.307], [9.366, 9.311, 18.292], [7.273, 10.28, 20.467], [2.286, 4.372, 18.079], [7.495, 4.575, 17.621], [1.294, 3.28, 11.606], [4.098, 7.768, 19.893], [6.104, 9.6, 17.989], [9.745, 4.102, 13.574], [7.79, 5.196, 19.375], [7.778, 7.7, 15.012], [2.213, 4.843, 12.197]]}, "structure_after_r2SCAN": {"cell_angstrom": [10.5, 10.5, 31.0], "elements": "Si Si O O O Si O Si Si O O Si O O Si O O O O O O Si O O Si Si Si Si O O O Si O O O O Si O Si O O O O O Si O O O Si O O Si O Si O O Si O O O Si O Si O O O O O Si O Si O Hf O Hf O O O O O O O O O Hf Hf Hf Hf O O O O O O O Hf Hf Hf O O O O O Hf Hf O O O O Hf O Hf O O O Hf O Hf Hf O Hf O O Hf O O O O Hf Hf Hf O Hf O O O O O Hf O Hf O O O O O W W O O Pb O O W O O O O O O W O O O W O O O O O Pb W", "tags": "1101001110111000010010110100001001100010000000110111110001011111001110111111111111212121212221121122212222212222121221221212122121211121211112221111111111111111111111111111", "positions_angstrom": [[9.515, 5.66, 12.696], [5.8, 7.573, 9.764], [6.332, 1.3, 5.431], [5.6, 3.338, 13.919], [5.314, 8.679, 8.638], [4.929, 1.329, 6.284], [6.43, 4.164, 11.424], [7.935, 3.98, 10.81], [2.298, 10.054, 13.399], [9.841, 3.925, 7.158], [9.676, 0.652, 12.832], [-0.032, 10.178, 11.777], [2.819, 1.902, 10.244], [1.359, 10.039, 5.677], [8.41, 9.022, 7.625], [3.289, 8.158, 5.858], [5.456, 6.79, 6.654], [8.792, 5.24, 11.316], [3.045, 9.826, 7.87], [9.927, 9.384, 7.196], [4.554, 6.661, 10.254], [8.284, 3.799, 7.619], [3.199, 0.582, 12.538], [8.866, 6.887, 13.429], [10.483, 0.13, 6.322], [0.28, 3.965, 14.652], [7.74, 1.018, 6.205], [6.879, 6.454, 7.348], [4.402, 2.863, 6.364], [0.426, 1.409, 7.193], [1.739, 4.121, 13.924], [3.821, 6.833, 6.637], [3.861, 0.31, 5.594], [7.53, 1.766, 13.724], [0.135, 2.793, 20.138], [8.003, 7.577, 7.02], [0.567, 2.962, 7.584], [3.082, 6.84, 8.115], [1.231, 2.193, 10.439], [7.867, 2.301, 7.192], [8.279, 9.181, 9.217], [9.19, 0.723, 5.451], [6.716, 6.516, 8.968], [3.444, 5.372, 6.01], [4.472, 10.071, 8.644], [1.948, 3.514, 7.01], [7.488, 0.17, 11.482], [4.346, 10.368, 10.222], [2.856, 9.693, 6.24], [0.252, 9.128, 15.984], [8.504, 2.572, 11.389], [3.492, 5.827, 9.324], [6.668, 8.246, 10.971], [8.256, 1.32, 12.37], [8.104, 3.951, 9.211], [0.556, 2.949, 9.202], [3.469, 4.04, 6.96], [0.296, 5.011, 15.847], [7.447, 10.14, 6.987], [9.083, 4.051, 18.008], [6.646, 2.497, 14.867], [3.452, 0.19, 16.616], [5.305, 3.406, 12.309], [0.602, 5.914, 12.303], [3.98, 4.497, 8.465], [5.157, 0.792, 7.818], [3.84, 4.062, 12.143], [0.492, 0.753, 10.665], [3.878, 1.087, 11.167], [7.414, 4.981, 6.924], [7.933, 9.265, 10.78], [9.427, 9.009, 11.37], [7.081, 6.624, 21.58], [0.306, 0.705, 17.388], [7.242, 1.626, 21.58], [3.655, 6.496, 15.8], [5.369, 5.616, 21.483], [3.228, 8.882, 13.965], [5.478, 4.186, 17.839], [1.938, 0.385, 21.912], [0.045, 2.475, 15.237], [7.514, 2.612, 19.915], [1.914, 9.752, 25.755], [1.899, 8.07, 22.106], [1.911, 3.068, 24.23], [1.745, 3.987, 20.311], [5.411, 8.317, 24.235], [8.834, 9.376, 20.518], [3.662, 6.914, 23.749], [5.402, 2.4, 22.066], [8.913, 9.748, 25.76], [7.161, 9.436, 23.942], [1.911, 1.692, 25.702], [8.927, 8.055, 22.088], [8.921, 2.888, 22.09], [3.664, 0.403, 25.327], [1.992, 9.378, 20.539], [8.886, 3.993, 20.271], [1.912, 6.943, 25.705], [0.162, 9.436, 23.939], [0.165, 6.915, 23.748], [8.913, 0.357, 21.913], [0.162, 4.186, 23.937], [5.412, 3.069, 24.23], [7.163, 0.402, 25.328], [1.91, 4.501, 25.756], [7.16, 6.916, 23.749], [2.072, 5.603, 21.468], [3.661, 1.665, 23.746], [7.162, 5.652, 25.328], [0.164, 1.664, 23.744], [8.912, 3.068, 24.229], [5.419, 8.165, 22.07], [5.413, 4.497, 25.759], [3.959, 10.47, 20.515], [3.662, 5.652, 25.33], [7.163, 1.664, 23.745], [0.217, 5.221, 17.766], [0.163, 5.652, 25.327], [8.912, 6.939, 25.702], [0.148, 1.399, 21.64], [3.662, 4.186, 23.942], [0.151, 8.056, 20.156], [8.912, 8.318, 24.234], [5.773, 6.847, 13.935], [3.665, 9.438, 23.938], [8.912, 1.688, 25.698], [8.805, 5.545, 21.668], [1.913, 8.319, 24.232], [3.588, 1.646, 21.575], [0.163, 0.403, 25.326], [5.865, 1.268, 15.682], [3.768, 6.731, 21.68], [8.815, 0.255, 15.481], [5.411, 9.746, 25.764], [0.085, 5.335, 19.904], [8.913, 4.499, 25.757], [1.914, 2.895, 22.085], [5.432, 9.093, 20.112], [0.183, 10.461, 20.225], [0.123, 6.698, 21.555], [5.413, 1.686, 25.697], [7.163, 4.186, 23.94], [5.409, 6.938, 25.705], [3.117, 6.302, 13.078], [7.299, 6.076, 16.731], [-0.02, 0.657, 15.655], [5.101, 10.271, 16.48], [2.35, 5.422, 10.393], [7.176, 7.938, 20.077], [3.569, 3.0, 17.593], [0.064, 7.169, 17.633], [5.221, 8.816, 15.481], [0.193, 8.968, 17.786], [1.515, 0.371, 14.536], [1.203, 9.391, 12.415], [7.325, 3.378, 16.024], [5.168, 1.938, 11.624], [3.32, 2.758, 19.88], [1.838, 9.253, 18.455], [4.091, 7.243, 14.327], [9.047, 9.371, 18.409], [6.862, 10.41, 20.618], [1.968, 4.443, 18.286], [7.199, 4.599, 17.643], [1.198, 3.292, 11.636], [3.676, 7.923, 20.08], [5.625, 9.783, 18.123], [9.58, 4.31, 13.63], [7.404, 5.256, 19.381], [7.726, 7.741, 15.011], [2.126, 4.856, 12.214]]}, "run_times": ["melt and quench of 2 cells with the learned potential PET-MAD, 64 runs (172 atoms): 2,232 to 5,396 s each on 4 vCPUs (AMD EPYC, Intel Xeon).", "r²SCAN relaxation, 128 runs (172 atoms): 120 to 1,000 s each on 16 vCPUs (AMD EPYC, Intel Xeon).", "HSE06 single point, 4 runs (172 atoms): 479 to 562 s each on 16 vCPUs (AMD EPYC)."]}